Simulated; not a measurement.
{"formula": "YAl7N8", "space_group": "Cm", "property": "vacancy", "of": {"defect": "N vacancy", "site": ["N", "4b", 0.0348, 0.2706, 0.1953], "charge": 0}, "method": {"name": "r²SCAN supercell, relaxed in a fixed cell", "program": "dft", "known_error": "In 25 pure metals the vacancy's energy was 0.3 eV from the measured one on average and up to 1.1 eV off, and five vacancies other than O's in compounds with a gap were 0.2 to 1.1 eV too low; no alloy or metallic compound was checked, and of magnetic compounds only two oxides, whose O vacancies were 0.3 and 0.9 eV too high."}, "notes": ["It is in a supercell of 96 atoms that repeats every 10.2 Å.", "In the compound the chemical potential of N is at most its element's, and wherever it is lower, the vacancy costs less by as much.", "Only the neutral defect was calculated, though in a crystal with a gap a charged one may cost less.", "An element's sites are numbered in the order in which the structure lists them.", "The remaining notes are on the crystal's structure and ground state.", "The gap in r²SCAN is typically 20 to 30% too narrow, by our tests."], "structure": {"cell": {"a": 10.182, "b": 6.377, "c": 7.505, "beta": 132.21}, "sites": [["Y", "2a", 0, 0, 0], ["Al", "2a", 0.0957, 0, 0.6747], ["Al", "2a", 0.5066, 0, 0.017], ["Al", "2a", 0.5782, 0, 0.6701], ["Al", "4b", 0.2526, 0.2555, 0.5069], ["Al", "4b", 0.3453, 0.2474, 0.1841], ["N", "2a", 0.219, 0, 0.0078], ["N", "2a", 0.285, 0, 0.6752], ["N", "2a", 0.7011, 0, 0.0124], ["N", "2a", 0.7467, 0, 0.6391], ["N", "4b", 0.0348, 0.2706, 0.1953], ["N", "4b", 0.4445, 0.2547, 0.5126]], "relaxed_in": "r²SCAN", "starting_structure": "an ordered model of a disordered alloy, made by putting other elements into a structure from the Materials Project or the Crystallography Open Database and relaxing it with the learned potential PET-OMat"}, "values": {"formation_energy_with_its_atom_put_in_its_element_eV": 4.5, "the_same_with_no_atom_moved_eV": 5.13, "element_as": "N₂ molecules", "change_of_net_moment_muB": 1.0}, "ground_state": {"method": "r²SCAN", "program": "dft", "energy_above_hull_meV_per_atom": 152, "magnetic_order": "none"}, "notes_on_the_results": {"notes": ["Of the sites that DFT relaxed, the cheapest is N5.", "Relaxing moves the nearest atoms: 3 Al by between 0.08 Å inwards and 0.06 Å outwards; 1 Y by 0.23 Å inwards.", "The crystal's gap in r²SCAN is 3.78 eV, and the vacancy leaves 1.0 electrons in it, about 0.5 eV above the valence band, and 1.0 electrons in it, about 0.8 eV above the valence band, and 1.0 electrons in it, about 2.3 eV above the valence band. Its empty levels lie down to about 0.2 eV under the conduction band.", "A learned potential (PET-OMat) gave DFT its first guesses, and found no other low minimum by pushing the atoms around this vacancy. Also relaxed: N4, 0.23 eV higher (its largest move is Y's 0.17 Å and its highest filled level lies about 2.6 eV above the valence band); N1, 0.52 eV higher (its largest move is Y's 0.22 Å and its highest filled level lies about 2.5 eV above the valence band); N3, 1.31 eV higher (its largest move is Al's 0.67 Å, its shortest new contact is Al–N at 2.11 Å and its highest filled level lies about 3.0 eV above the valence band). Further sites were relaxed only with that potential, which puts N2 and N6 higher, though it can misrank them."]}, "run_times": {"this_property": ["The learned potential PET-OMat, relaxations of a supercell with a vacancy (95 atoms, 6 defect positions): 51 s on 16 vCPUs (AMD EPYC).", "r²SCAN relaxation in a fixed cell, 11 runs (6 k-points): from 22 s (95 atoms, 6 steps) to 68 s (95 atoms, spin-polarised, 5 steps) on 16 vCPUs, summing to 7.3 min.", "r²SCAN single point, 15 runs (95 atoms, spin-polarised): from 21 s (6 k-points) to 1.7 min (3×3×3 k-mesh) on 16 vCPUs (AMD EPYC), summing to 8.3 min.", "r²SCAN single point, 2 runs (16 atoms): 7 s (36 k-points) and 15 s (162 k-points) on 4 vCPUs (AMD EPYC).", "Together these used 4.4 vCPU-hours.", "Its runs, timed or not, include those on the perfect crystal, but not any shared ones behind its element's energy."]}}